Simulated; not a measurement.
{"formula": "Mo2Ga2Al7", "space_group": "C2/m", "property": "plasma frequency and Fermi velocity", "method": {"name": "r²SCAN", "program": "The DFT code and BoltzTraP2 26.3.1", "known_error": "In our tests on 28 metals, its plasma frequencies missed the measured ones by 13% in the median and were mostly too high, most of all in the magnets Fe and FeSn, at 1.7 and 2.6 times the measured."}, "notes": ["BoltzTraP2 interpolated the bands from 927 irreducible k-points. The sums over the Fermi surface are at 300 K, without spin–orbit coupling. The plasma frequency is Drude's, unscreened. All electrons are taken to have one mean free path λ, which isn't calculated. Correlations that make electrons heavier are left out."], "structure": {"cell": {"a": 6.999, "b": 8.189, "c": 6.518, "beta": 110.03}, "sites": [["Mo", "4i", 0.3902, 0, 0.6997], ["Ga", "4g", 0, 0.2657, 0], ["Al", "2c", 0, 0, 0.5], ["Al", "4i", 0.2079, 0, 0.9867], ["Al", "8j", 0.1901, 0.3038, 0.6586]], "relaxed_in": "r²SCAN", "starting_structure": "a calculated one from the Alexandria database"}, "values": {"plasma_frequency_eV": 3.17, "rms_fermi_velocity_1e5_m_per_s": 5.03, "resistivity_times_mean_free_path_1e-16_ohm_m2": 27.6, "lowest_plasma_frequency_eV": 1.87, "highest_plasma_frequency_eV": 3.98, "resistivity_times_mean_free_path_along_best_axis_1e-16_ohm_m2": 18.8, "resistivity_times_mean_free_path_along_worst_axis_1e-16_ohm_m2": 55.8}, "ground_state": {"method": "r²SCAN", "program": "dft", "energy_above_hull_meV_per_atom": 91, "magnetic_order": "none"}, "notes_on_the_results": {"notes": ["The plasma frequency is 3.98 eV at 9° from [101], 3.28 along b and 1.87 at 13° from [10−1], with a root mean square of 3.17. On their own k-mesh, these sums have 0.24 states per eV and atom at the Fermi level.", "The resistivity times λ is 18.8 × 10⁻¹⁶ Ω m² at 4° from [101], 26.5 along b and 55.8 at 8° from [10−1], with a harmonic mean of 27.6."]}, "run_times": {"this_property": ["r²SCAN single point with band energies, 5 runs (11 atoms, 294 k-points): from 7 s (bands at 320 k-points) to 14 s (bands at 927 k-points) on 16 vCPUs (AMD EPYC), summing to 50 s.", "BoltzTraP2, band interpolation and Boltzmann transport, 3 runs (11 atoms, 5 bands): from 4 s (327 irreducible k-points) to 6 s (927 irreducible k-points) on 4 vCPUs (AMD EPYC), summing to 15 s.", "Together these used 14 vCPU-minutes."]}}